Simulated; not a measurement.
{"formula": "Y2MgZr", "space_group": "P4/mmm", "property": "relaxed structure and formation energy", "method": {"name": "r²SCAN", "program": "dft", "known_error": "On alloys and other crystals with few anions or none in our tests, it missed measured formation enthalpies by 0.05 eV per atom and volumes by 1.5% on average. Its competing phases and elements may have used any of our builds. Put on one zero, their energies agreed within 0.13 meV per atom in nine of ten, but about one magnetic run in fifty ended in another state."}, "notes": ["A learned potential took the relaxation's first steps, and DFT finished it. No distortion of lower symmetry was looked for, except any that an order of spins or orbitals brings, so the crystal may be unstable against one.", "The hull is built from a list of measured and predicted phases of these elements, in the same method. Most of those were relaxed by a learned potential and then loosely by DFT, which in a few left the potential's cell as it was.", "In our tests the cohesive energies of 22 transition metals missed by 0.4 eV per atom on average, and a compound carries its elements' errors in proportion.", "The states at the Fermi level are averaged over about 0.1 eV.", "The formation energy is relative to hcp Y (ferromagnetic in r²SCAN, unlike the real metal; the moments lower that metal by about 40 meV per Y atom), hcp Mg and ω-Zr (lower in r²SCAN than its usual form).", "Our list of phases has no other structure of this formula, so none was compared.", "r²SCAN can give a metal moments that are too large, or that the real one lacks, and can choose the wrong order."], "structure": {"cell": {"a": 3.494, "c": 9.192}, "sites": [["Y", "2g", 0, 0, 0.2533], ["Mg", "1c", 0.5, 0.5, 0], ["Zr", "1d", 0.5, 0.5, 0.5]], "relaxed_in": "r²SCAN", "before_relaxation": {"source": "a calculated one from the Alexandria database", "space_group": "P4/mmm", "cell": {"a": 3.448, "c": 9.278}, "sites": [["Y", "2g", 0, 0, 0.2544], ["Mg", "1c", 0.5, 0.5, 0], ["Zr", "1d", 0.5, 0.5, 0.5]]}}, "values": {"formation_energy_eV_per_atom": 0.009, "energy_above_hull_meV_per_atom": 65, "cohesive_energy_eV_per_atom": 3.9, "band_gap_eV": 0.0, "states_at_fermi_level_per_eV_per_atom": 0.62, "unenhanced_sommerfeld_coefficient_mJ_per_K2_per_mol_of_atoms": 1.46, "density_g_per_cm3": 4.34, "volume_Å3_per_atom": 28.05, "magnetic_order": "antiferromagnetic", "kind_of_order_is_decided_in_this_method": true, "net_moment_μB_per_formula_unit": 0.0, "dimensions_of_bonding": 3, "is_polar": false, "nearest_neighbours_Å": {"Y–Zr": 3.35, "Y–Mg": 3.39}, "neighbours": {"Y": "4 Zr at 3.35 Å, 4 Mg at 3.39 Å and 4 Y at 3.49 Å [cuboctahedron]", "Mg": "8 Y at 3.39 Å and 4 Mg at 3.49 Å [cuboctahedron]", "Zr": "8 Y at 3.35 Å and 4 Zr at 3.49 Å [cuboctahedron]"}, "lowest_mixture_of_other_formulas": [{"formula": "YMg", "space_group": "Pm-3m", "share_of_atoms": 0.5, "formation_energy_eV_per_atom": -0.112, "structure_is_from": "the Materials Project"}, {"formula": "Y", "share_of_atoms": 0.25}, {"formula": "Zr", "share_of_atoms": 0.25}], "energy_above_that_mixture_meV_per_atom": 65}, "run_times": {"relaxation_and_ground_state": ["The learned potential PET-MAD, first guess at the structure, which DFT may not use (4 atoms): 13 s on 4 vCPUs (AMD EPYC).", "r²SCAN single point, 14 runs: from 4 s (4 atoms, 294 k-points, light settings) to 31 s (8 atoms, 144 k-points, spin-polarised, light settings) on 4 vCPUs (AMD EPYC), summing to 2.6 min.", "r²SCAN single point (8 atoms, 980 k-points, spin-polarised): 25 s on 16 vCPUs (AMD EPYC).", "r²SCAN relaxation, 4 runs (4 atoms, 324 k-points, spin-polarised, 4 steps): 15 to 18 s each on 4 vCPUs (AMD EPYC), summing to 67 s.", "r²SCAN relaxation, 2 runs (4 steps): 13 s (4 atoms, 1,960 k-points) and 18 s (8 atoms, 192 k-points, spin-polarised) on 16 vCPUs (AMD EPYC).", "r²SCAN single point with band energies (8 atoms, 980 k-points, bands at 123 k-points, spin-polarised): 31 s on 16 vCPUs (AMD EPYC).", "Together these used 39 vCPU-minutes."]}}